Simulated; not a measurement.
{"formula": "Ca2CrTaO6", "space_group": "I4/m", "property": "magnetic ordering temperature, exchange couplings and magnons", "method": {"name": "r²SCAN+U (U = 1 eV on Cr) fit to collinear orders' energies, with a classical Monte Carlo", "program": "The DFT code and UppASD 6.0.2", "known_error": "On oxides and fluorides with a U it was mostly too low, and came within a quarter of the measured ordering temperature for 7 of 9 in our first test but only 1 of 11 in a second, where it gave 0.1 to 2 times the measured one, and it was far too high for a ferromagnetic iodide."}, "notes": ["The couplings are from the energies of collinear orders, with the relaxed crystal held. 14 runs were made, in cells of up to 40 atoms. The k-meshes have 18 to 60 points.", "The magnons are from linear spin-wave theory without anisotropy.", "The Curie–Weiss temperature is much rougher than an ordering temperature, and can have the wrong sign where couplings compete.", "A coupling's neighbours are the number of such pairs that an atom of its first site has, on average.", "With the same couplings, quantum spins S would have mean-field and Curie–Weiss temperatures (S + 1)/S times as large as these classical ones.", "With a U the couplings and magnons may still be too strong. Classical spins order too low, which can hide that in the temperature.", "The values leave out spin–orbit coupling.", "The remaining notes are on the crystal's structure and ground state.", "In our tests on oxides, the gap in r²SCAN with a U missed measured ones by 0.5 eV on average, and was about as often too wide as too narrow.", "r²SCAN+U can choose the wrong magnetic order, or give one to a crystal that really has none."], "caution": "Some of these results are doubtful; see the notes after them.", "structure": {"cell": {"a": 5.425, "c": 7.851}, "sites": [["Ca", "4d", 0, 0.5, 0.25], ["Cr", "2a", 0, 0, 0], ["Ta", "2b", 0, 0, 0.5], ["O", "4e", 0, 0, 0.2496], ["O", "8h", 0.1885, 0.3118, 0]], "relaxed_in": "r²SCAN+U (U = 1 eV on Cr)", "starting_structure": "a calculated one from the Open Quantum Materials Database"}, "values": {"neel_temperature_K": 31, "mean_field_temperature_K": 46, "curie_weiss_temperature_K": -86, "model_keeps_the_order": true, "magnon_bandwidth_meV": 10, "fastest_magnon_speed_km_per_s": 6.2, "slowest_magnon_speed_km_per_s": 2.9, "mean_spins_with_what_they_induce_μB": {"Cr": 3.0}, "chief_couplings": [{"pair": "Cr–Cr", "distance_Å": 5.42, "neighbours": 4, "spins": "parallel", "J_meV": -0.93}, {"pair": "Cr–Cr", "distance_Å": 5.49, "neighbours": 8, "spins": "opposed", "J_meV": -2.13}, {"pair": "Cr–Cr", "distance_Å": 7.67, "neighbours": 4, "spins": "parallel", "J_meV": -0.18}, {"pair": "Cr–Cr", "distance_Å": 7.85, "neighbours": 2, "spins": "parallel", "J_meV": -0.35}]}, "ground_state": {"method": "r²SCAN+U", "program": "dft", "energy_above_hull_meV_per_atom": 27, "magnetic_order": "antiferromagnetic"}, "notes_on_the_results": {"notes": ["They are fitted to E = −Σ J e·e over pairs of unit vectors, so a positive J favours parallel spins. There are 4 couplings, out to 7.9 Å, which take in those of longer bonds. The fit misses the energies by 0.05 meV per spin, where those energies span 17 meV per spin.", "All of one atom's couplings add up to: Cr +11.9 meV. In such a sum each counts as positive where it favours this order. In the model, parallel spins lie 17 meV per spin above this order, with the structure held.", "In the model this order is stable against every small turn, so no spiral, canting or other order lies lower.", "Couplings that oppose this order cancel 30% of those that favour it. The Monte Carlo's figure is sensitive to errors in that share.", "The remaining notes are on the crystal's structure and ground state.", "The crystal lies 27 meV per atom above another structure of this formula, one from the Materials Project in space group P2_1/c."]}, "run_times": {"this_property": ["r²SCAN+U single point, 6 runs (spin-polarised): from 30 s (20 atoms, 36 k-points) to 78 s (40 atoms, 18 k-points) on 4 vCPUs (Intel Xeon), summing to 4.5 min.", "r²SCAN+U single point, 8 runs (spin-polarised): from 10 s (40 atoms, 3×3×3 k-mesh) to 39 s (40 atoms, 24 k-points) on 16 vCPUs, summing to 2.5 min.", "UppASD, classical Heisenberg Monte Carlo temperature scan with the model's ground state and spin waves (2 spins and 18 couplings per cell, supercells of some thousands of spins): 18 s on 16 vCPUs (Intel Xeon).", "Together these used 63 vCPU-minutes."]}}